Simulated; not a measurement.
{"formula": "Ti4Cu2In5", "space_group": "P2/m", "property": "magnetic moments under pressure", "method": {"name": "r²SCAN, from cells of slightly less and more volume with the shape and atoms relaxed, at 0 K", "program": "dft", "known_error": "In our tests of r²SCAN on three strongly magnetic metals, the net moment's fall with pressure was within 12% of the measured one in two of them, but three times too small in YFe₂, and in 29 crystals whose d ln m/d ln V was 1 or more, another meta-GGA found no magnetic order in half, and typically differed by a factor of two in the rest."}, "notes": ["The remaining notes are on the crystal's structure and ground state.", "r²SCAN can give a metal moments that are too large, or that the real one lacks, and can choose the wrong order."], "values": {"log_moment_slope_with_log_volume": 2.92, "hydrostatic_bulk_modulus_GPa": 99.0}, "structure": {"cell": {"a": 7.317, "b": 3.073, "c": 8.986, "beta": 94.08}, "sites": [["Ti", "2m", 0.2876, 0, 0.5668], ["Ti", "2m", 0.3078, 0, 0.1464], ["Cu", "2n", 0.4257, 0.5, 0.3707], ["In", "1b", 0, 0.5, 0], ["In", "2n", 0.0425, 0.5, 0.3333], ["In", "2n", 0.3497, 0.5, 0.8589]], "relaxed_in": "r²SCAN", "starting_structure": "a calculated one from the Alexandria database"}, "ground_state": {"method": "r²SCAN", "program": "dft", "energy_above_hull_meV_per_atom": 41, "magnetic_order": "antiferromagnetic"}, "notes_on_the_results": {"notes": ["With 2% less and more volume (steps of 0.02 in ln V), and the shape and atoms relaxed, in the same magnetic order, the pressure changes by +2.08 and −1.88 GPa, which is a bulk modulus of 99.0 GPa. Each 1% of volume changes a by 0.37%, b by 0.34% and c by 0.29%, and the angles too.", "The integral of the spin density's size, which is 0.20 μB per atom, changes by −5.13% when squeezed and by +6.56% when stretched, so d ln m/d ln V is 2.92."]}, "run_times": {"this_property": ["r²SCAN relaxation in a fixed cell, 7 runs (11 atoms, 440 k-points, spin-polarised): from 37 s (1 step) to 1.9 min (4 steps) on 16 vCPUs (AMD EPYC), summing to 9.7 min."]}}